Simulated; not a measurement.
{"formula": "SrBi2Ta2O9", "space_group": "Cmc2_1", "property": "phonon spectrum", "method": {"name": "harmonic phonons by finite displacements in r²SCAN+rVV10", "program": "Our DFT code for the forces and phonopy 4.13 for the interpolation, with our own scripts for the force constants and sums", "known_error": "In our tests of r²SCAN, 11 of 136 crystals with a measured structure had an imaginary mode, and in 7 crystals whose lowest mode was at 20i to 73i cm⁻¹, VASP's lay within 9 cm⁻¹ of it."}, "notes": ["The LO–TO splitting is from Born charges and ε∞ found by perturbation theory in our DFT code with r²SCAN.", "The zone's boundary is listed only where a wave doubles the cell.", "A negative frequency is an imaginary one.", "Wavevectors q are in the reciprocal axes of the conventional cell.", "The vibrations are calculated without spin–orbit coupling, which can shift them with such heavy atoms.", "The remaining notes are on the crystal's structure and ground state.", "A crystal with this formula and space group has been made, but this one began from another, predicted structure, and needn't have the same arrangement of atoms.", "Without spin–orbit coupling, a wide gap in r²SCAN+rVV10 of an oxide of Bi is typically within about 10% of the measured edge of absorption.", "With spin–orbit coupling a gap in r²SCAN+rVV10 is usually too narrow, so it needn't be nearer the real one than the gap without."], "caution": "Some of these results are doubtful; see the notes after them.", "structure": {"cell": {"a": 30, "b": 5.529, "c": 5.512}, "sites": [["Sr", "4a", 0, 0.2452, 0], ["Bi", "8b", 0.1978, 0.2712, 0.564], ["Ta", "8b", 0.0691, 0.2536, 0.5001], ["O", "4a", 0, 0.2089, 0.5018], ["O", "8b", 0.0556, 0.5009, 0.7503], ["O", "8b", 0.0685, -0.0011, 0.2522], ["O", "8b", 0.131, 0.324, 0.5017], ["O", "8b", 0.2154, 0.39, 0.2151]], "relaxed_in": "r²SCAN+rVV10", "starting_structure": "a calculated one from the Materials Project"}, "values": {"has_imaginary_modes": null, "highest_frequency_cm-1": 952, "optical_frequencies_at_gamma_cm-1": [5, 16, 22, 31, 66, 71, 71, 76, 77, 78, 86, 91, 93, 98, 112, 114, 118, 129, 134, 135, 138, 139, 141, 147, 151, 157, 161, 170, 178, 183, 188, 190, 211, 217, 220, 223, 228, 235, 240, 249, 255, 260, 267, 278, 292, 299, 300, 309, 318, 323, 324, 350, 359, 363, 368, 379, 388, 434, 435, 446, 446, 465, 476, 482, 502, 504, 560, 567, 569, 585, 588, 605, 605, 634, 644, 720, 723, 834, 910, 950, 952], "frequencies_at_zone_boundary_cm-1": {"q = (1, 0, 0)": [-2, 9, 14, 14, 17, 32, 40, 64, 64, 71, 71, 75, 76, 85, 90, 95, 108, 109, 120, 126, 129, 131, 137, 138, 139, 139, 150, 151, 153, 163, 171, 176, 184, 186, 195, 211, 217, 221, 224, 234, 235, 236, 253, 255, 264, 271, 275, 298, 300, 300, 309, 322, 340, 343, 350, 366, 368, 379, 389, 402, 434, 446, 446, 447, 465, 476, 480, 503, 504, 563, 565, 569, 585, 588, 605, 634, 644, 715, 721, 722, 910, 911, 950, 952], "q = (1/2, 1/2, 1/2)": [22, 22, 23, 23, 59, 59, 63, 63, 70, 70, 74, 74, 104, 104, 106, 106, 118, 118, 120, 120, 125, 125, 130, 130, 136, 136, 160, 160, 183, 183, 209, 209, 215, 215, 223, 223, 226, 226, 238, 238, 261, 261, 287, 287, 293, 293, 315, 315, 334, 334, 343, 343, 353, 353, 362, 362, 364, 364, 368, 368, 383, 383, 393, 393, 498, 498, 519, 519, 552, 552, 558, 558, 566, 566, 578, 578, 730, 730, 733, 733, 908, 908, 909, 909], "q = (1, 0, 1/2)": [25, 25, 37, 37, 64, 64, 67, 67, 95, 95, 105, 105, 108, 108, 115, 115, 117, 117, 120, 120, 143, 143, 143, 143, 157, 157, 176, 176, 187, 187, 195, 195, 201, 201, 216, 216, 224, 224, 226, 226, 242, 242, 261, 261, 275, 275, 280, 280, 304, 304, 322, 322, 346, 346, 360, 360, 364, 364, 393, 393, 399, 399, 423, 423, 470, 470, 522, 522, 559, 559, 567, 567, 617, 617, 632, 632, 717, 717, 739, 739, 905, 905, 915, 915], "q = (1/2, 1/2, 0)": [27, 27, 34, 34, 47, 51, 67, 83, 96, 98, 100, 102, 108, 109, 112, 118, 121, 126, 126, 129, 132, 140, 141, 150, 150, 152, 158, 160, 171, 181, 186, 194, 198, 208, 208, 211, 213, 220, 221, 234, 236, 255, 257, 259, 273, 278, 281, 297, 299, 310, 316, 327, 328, 355, 355, 358, 381, 392, 393, 404, 407, 408, 409, 411, 472, 503, 508, 508, 526, 526, 585, 588, 607, 610, 618, 626, 716, 716, 738, 738, 898, 908, 914, 924], "q = (0, 0, 1/2)": [27, 27, 37, 37, 55, 55, 73, 73, 98, 98, 104, 104, 110, 110, 114, 114, 118, 118, 121, 121, 141, 141, 149, 149, 154, 154, 177, 177, 185, 185, 194, 194, 199, 199, 216, 216, 224, 224, 226, 226, 242, 242, 262, 262, 276, 276, 282, 282, 300, 300, 321, 321, 344, 344, 363, 363, 364, 364, 392, 392, 400, 400, 423, 423, 470, 470, 523, 523, 562, 562, 563, 563, 617, 617, 632, 632, 713, 713, 742, 742, 905, 905, 915, 915]}, "dispersion_cm-1": {"(ζ, 0, 0)": {"ζ = 0": [0, 0, 0, 5, 16, 22, 31, 66, 71, 71, 76, 77, 78, 89, 91, 98, 99, 112, 114, 118, 129, 134, 135, 138, 139, 141, 147, 151, 157, 161, 170, 182, 183, 190, 195, 211, 217, 220, 224, 228, 235, 240, 255, 257, 260, 267, 278, 299, 300, 305, 309, 323, 324, 350, 357, 363, 368, 379, 388, 402, 434, 446, 446, 447, 465, 476, 482, 503, 504, 560, 567, 569, 585, 588, 605, 634, 644, 715, 720, 723, 910, 911, 950, 952], "ζ = 1/2*": [2, 7, 9, 16, 16, 28, 32, 65, 71, 71, 73, 77, 77, 87, 91, 92, 105, 110, 117, 126, 129, 131, 137, 138, 139, 139, 150, 150, 154, 162, 171, 178, 185, 187, 195, 211, 217, 221, 224, 230, 236, 238, 255, 255, 262, 269, 277, 300, 300, 302, 309, 323, 330, 350, 351, 365, 368, 379, 388, 402, 434, 446, 446, 447, 465, 476, 481, 503, 504, 561, 566, 569, 585, 588, 605, 634, 644, 715, 720, 722, 910, 911, 950, 952], "ζ = 1": [-2, 9, 14, 14, 17, 32, 40, 64, 64, 71, 71, 75, 76, 85, 90, 95, 108, 109, 120, 126, 129, 131, 137, 138, 139, 139, 150, 151, 153, 163, 171, 176, 184, 186, 195, 211, 217, 221, 224, 234, 235, 236, 253, 255, 264, 271, 275, 298, 300, 300, 309, 322, 340, 343, 350, 366, 368, 379, 389, 402, 434, 446, 446, 447, 465, 476, 480, 503, 504, 563, 565, 569, 585, 588, 605, 634, 644, 715, 721, 722, 910, 911, 950, 952]}, "(0, ζ, 0)": {"ζ = 0": [0, 0, 0, 5, 16, 22, 31, 66, 71, 71, 76, 77, 80, 86, 93, 93, 98, 112, 114, 118, 129, 135, 136, 139, 140, 147, 151, 153, 157, 161, 178, 180, 183, 188, 195, 217, 220, 223, 228, 235, 240, 249, 255, 260, 267, 271, 292, 299, 300, 307, 318, 320, 324, 324, 359, 363, 368, 369, 388, 424, 434, 435, 446, 446, 465, 476, 482, 502, 504, 567, 569, 570, 585, 588, 605, 634, 644, 720, 723, 766, 834, 910, 950, 952], "ζ = 1/2*": [27, 27, 34, 35, 46, 52, 67, 83, 96, 99, 101, 101, 107, 108, 114, 117, 123, 126, 126, 128, 132, 140, 141, 149, 150, 152, 157, 161, 171, 181, 186, 194, 198, 207, 208, 211, 213, 220, 221, 234, 236, 255, 257, 259, 273, 278, 281, 297, 299, 310, 317, 327, 328, 355, 355, 358, 381, 392, 393, 404, 407, 408, 409, 411, 472, 503, 508, 508, 526, 526, 585, 588, 607, 610, 618, 626, 715, 718, 736, 740, 898, 908, 913, 924], "ζ = 1": [-2, 9, 14, 14, 17, 32, 40, 64, 64, 71, 71, 75, 76, 85, 90, 95, 108, 109, 120, 126, 129, 131, 137, 138, 139, 139, 150, 151, 153, 163, 171, 176, 184, 186, 195, 211, 217, 221, 224, 234, 235, 236, 253, 255, 264, 271, 275, 298, 300, 300, 309, 322, 340, 343, 350, 366, 368, 379, 389, 402, 434, 446, 446, 447, 465, 476, 480, 503, 504, 563, 565, 569, 585, 588, 605, 634, 644, 715, 721, 722, 910, 911, 950, 952]}, "(0, 0, ζ)": {"ζ = 0": [0, 0, 0, 5, 16, 22, 31, 66, 71, 71, 77, 78, 86, 87, 91, 93, 99, 112, 114, 119, 129, 134, 135, 138, 141, 147, 149, 151, 157, 170, 178, 181, 188, 190, 196, 211, 217, 223, 228, 235, 240, 249, 255, 259, 267, 278, 289, 292, 299, 309, 318, 322, 323, 350, 358, 359, 363, 368, 379, 388, 434, 435, 446, 446, 465, 476, 482, 502, 533, 560, 567, 569, 585, 605, 605, 634, 644, 720, 723, 763, 834, 910, 950, 952], "ζ = 1/4*": [15, 16, 20, 33, 34, 61, 61, 74, 82, 84, 87, 100, 101, 103, 105, 112, 118, 120, 126, 129, 131, 133, 138, 142, 144, 152, 160, 162, 167, 167, 176, 179, 189, 209, 209, 214, 222, 227, 228, 232, 237, 246, 257, 274, 277, 278, 291, 299, 301, 302, 316, 319, 321, 348, 350, 352, 371, 371, 376, 380, 400, 435, 436, 440, 467, 470, 500, 523, 546, 551, 563, 569, 595, 614, 630, 643, 673, 720, 728, 757, 853, 901, 940, 942], "ζ = 1/2": [27, 27, 37, 37, 55, 55, 73, 73, 98, 98, 104, 104, 110, 110, 114, 114, 118, 118, 121, 121, 141, 141, 149, 149, 154, 154, 177, 177, 185, 185, 194, 194, 199, 199, 216, 216, 224, 224, 226, 226, 242, 242, 262, 262, 276, 276, 282, 282, 300, 300, 321, 321, 344, 344, 363, 363, 364, 364, 392, 392, 400, 400, 423, 423, 470, 470, 523, 523, 562, 562, 563, 563, 617, 617, 632, 632, 713, 713, 742, 742, 905, 905, 915, 915]}}, "density_of_states": {"bin_width_cm-1": 50, "percent_of_modes": [6, 8, 16, 9, 10, 8, 8, 8, 4, 2, 4, 6, 3, 0, 4, 0, 0, 1, 4, 0], "percent_imaginary": 0.1}, "mean_frequency_cm-1": null, "zero_point_energy_meV_per_atom": null, "vibrational_entropy_J_per_K_mol_atoms": null, "isochoric_heat_capacity_J_per_K_mol_atoms": null}, "ground_state": {"method": "r²SCAN+rVV10", "program": "our DFT code", "energy_above_hull_meV_per_atom": 120, "magnetic_order": "none"}, "notes_on_the_results": {"notes": ["The force constants are from frozen waves at 6 distinct wavevectors, on a superlattice that is at least 11 Å across. One more wave was calculated, where the interpolation was imaginary.", "It isn't settled whether any mode is imaginary. The lowest calculated mode is 2i cm⁻¹ at the zone-boundary point q = (1, 0, 0). That mode's stiffness is within the calculation's noise of zero. It has 90% of its kinetic energy on Bi, and moves the atoms mostly along b. O moves furthest.", "The optical frequencies at Γ are without the shift of the longitudinal modes, which takes none above the highest.", "The sums over the modes don't count as values, since they need every mode to be real, which is in doubt. With every imaginary mode taken as a real one of the same size, the sums over the zone give a mean frequency of 314 cm⁻¹, a zero-point energy of 58.5 meV per atom, and at 298 K an entropy of 25.5 and a heat capacity of 20.0 J/(K·mol of atoms). The lowest gap in the spectrum runs from 447 to 463 cm⁻¹.", "The dispersion's lines are in the reciprocal axes of the conventional cell, and run from Γ up to the wave that doubles the primitive cell. A point with * is interpolated, which is least sure for the lowest branches, and can make a real mode imaginary. At ζ = 0 the longitudinal modes have their shift for that direction. Here the interpolation may well make the lowest modes too soft.", "The remaining notes are on the crystal's structure and ground state.", "The crystal's relaxation moved far from the starting structure.", "The crystal lies 120 meV per atom above another structure of this formula, a measured one (COD 1525918) in space group Cmc2_1 too but with its atoms arranged differently."]}, "run_times": {"this_property": ["Our DFT code, r²SCAN+rVV10 single point, 218 runs: from 16 s (28 atoms, 72 k-points) to 2.7 min (168 atoms, 5 k-points) on 16 vCPUs, summing to 4.4 h.", "Our DFT code, r²SCAN+rVV10 single point (28 atoms, 30 k-points): 40 s on 4 vCPUs (AMD EPYC).", "Our DFT code, r²SCAN DFPT permittivity and Born charges with their ground state (28 atoms, 30 k-points, further k-points of its own for the field's response): 39 s on 16 vCPUs (AMD EPYC).", "phonopy, phonon spectrum and thermal properties from given force constants (28 atoms): 16 s on 4 vCPUs (Intel Xeon).", "phonopy, phonon density of states from given force constants (28 atoms): 3 s on 4 vCPUs (Intel Xeon).", "phonopy, phonon dispersion from given force constants (28 atoms): 2 s on 4 vCPUs (Intel Xeon).", "Together these used 71 vCPU-hours."]}}